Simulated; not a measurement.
{"formula": "HgZn3Te4", "space_group": "Pmn2_1", "property": "spontaneous polarisation and its reversal", "method": {"name": "r²SCAN+rVV10, with a search for a non-polar structure from which the Berry phase could be followed, at 0 K", "program": "The DFT code, with our own scripts for that search", "known_error": "In our tests on eight crystals a second program repeated the reference's energy within about 4 meV per atom, but those references all had sound paths to their crystals, and lay less than 200 meV per atom above them."}, "notes": ["The reference was relaxed with its symmetry held, and is given with its own axes, origin and order of sites.", "Of six far references that were found, DFT was given only the two that a learned potential, PET-OMat, chose after relaxing each itself. No value here is the potential's.", "References were sought only in the crystal's primitive cell. An antipolar order that needs a larger cell wasn't tried, and could lie far lower, even below the crystal.", "The values leave out spin–orbit coupling.", "The remaining notes are on the crystal's structure and ground state.", "Without spin–orbit coupling, a narrow gap in r²SCAN+rVV10 of a compound of Sb, Te, Hg or Tl can be too wide as well as too narrow.", "With spin–orbit coupling a gap in r²SCAN+rVV10 is usually too narrow, so it needn't be nearer the real one than the gap without."], "caution": "Some of these results are doubtful; see the notes after them.", "structure": {"cell": {"a": 8.719, "b": 7.549, "c": 7.193}, "sites": [["Hg", "2a", 0, 0.1658, 0], ["Zn", "2a", 0, 0.8273, 0.4953], ["Zn", "4b", 0.2496, 0.335, 0.4935], ["Te", "2a", 0, 0.1617, 0.3906], ["Te", "2a", 0, 0.8155, 0.8617], ["Te", "4b", 0.2388, 0.6594, 0.3604]], "relaxed_in": "r²SCAN+rVV10", "starting_structure": "a calculated one from the Alexandria database"}, "values": {"spontaneous_polarisation_μC_per_cm2": null, "switching_barrier_upper_bound_meV_per_atom": null, "polar_well_depth_upper_bound_meV_per_atom": null, "ideal_switching_field_upper_bound_MV_per_cm": null, "reference_energy_above_the_crystal_meV_per_atom": 211, "reference_structure": {"space_group": "Pmmn", "origin_choice": 2, "cell": {"a": 6.9, "b": 9.056, "c": 7.838}, "sites": [["Hg", "2a", 0.25, 0.25, 0.1644], ["Zn", "2b", 0.25, 0.75, 0.1661], ["Zn", "4e", 0.25, 0.5048, 0.6682], ["Te", "2a", 0.25, 0.25, 0.8151], ["Te", "2b", 0.25, 0.75, 0.8376], ["Te", "4e", 0.25, 0.5111, 0.3404]]}}, "ground_state": {"method": "r²SCAN+rVV10", "program": "dft", "energy_above_hull_meV_per_atom": 9, "magnetic_order": "none"}, "notes_on_the_results": {"notes": ["No polarisation or barrier is given. The reference is a non-polar structure halfway to the reversed crystal, but it has no gap, or one under 0.15 eV, in r²SCAN+rVV10 (whose gaps are usually too narrow). Each atom is taken straight to a nearby place of its kind in the reversed copy, so routes on which a group turns far, and most on which layers slide, aren't tried.", "With no path to it, a reference this high says little of how firmly the crystal is polar, and no depth is given for the polar well.", "The search went on to far references, which take a large shear, or a shift of over 1.2 Å for some atom or 0.56 Å as a root mean square. Their paths' values are printed only for comparison, since a real crystal may well not switch by so long a route.", "A far one, in space group P2/c, lies 186 meV per atom above the crystal. Its unrelaxed path's barrier is 281 meV per atom, and it carries 24.9 μC/cm².", "A far one, in space group Pmna, lies 231 meV per atom above the crystal. It gives no polarisation, since it has no gap, or one under 0.15 eV, in r²SCAN+rVV10 (whose gaps are usually too narrow)."]}, "run_times": {"this_property": ["r²SCAN+rVV10 relaxation, 9 runs (16 atoms): from 14 s (24 k-points, 7 steps) to 31 s (24 k-points, 13 steps) on 16 vCPUs (AMD EPYC), summing to 2.9 min.", "The learned potential PET-OMat, screening of polarisation-switching paths (16 atoms, 6 paths): 56 s on 4 vCPUs (AMD EPYC).", "r²SCAN+rVV10 single point (16 atoms, 200 k-points): 17 s on 16 vCPUs (AMD EPYC).", "r²SCAN+rVV10 single point with band energies, 2 runs (16 atoms, 24 k-points): 9 s (bands at 14 k-points) and 15 s (bands at 72 k-points) on 16 vCPUs (AMD EPYC).", "r²SCAN+rVV10 single point with Berry-phase polarisation, 10 runs (16 atoms, 4×4×4 k-mesh): 12 to 18 s each on 16 vCPUs (AMD EPYC), summing to 2.6 min.", "r²SCAN+rVV10 single point with Berry-phase polarisation (16 atoms, 4×4×4 k-mesh): 46 s on 4 vCPUs (AMD EPYC).", "Together these used 1.8 vCPU-hours."]}}